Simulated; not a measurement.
{"formula": "Mg3Rh2Cd3", "space_group": "P-62m", "property": "Bader charges", "method": {"name": "r²SCAN, with Bader's analysis of the density", "program": "our DFT code", "known_error": "In our tests on over 100 crystals, our DFT code's and VASP's mean charges of an element differed by 0.01 e in the median, and by about 0.3 e at most, in perchlorates, where our DFT code's match a calculation with all the electrons."}, "notes": ["A Bader charge is not an oxidation state: in a salt it's usually smaller, and in an alloy it also counts how the atoms share the space.", "Our own script averages the atoms' charges, and gives any maximum of the density on a bond between two like atoms of a non-metal or metalloid to those atoms.", "Electrons between the atoms, as in an electride, count as an atom's unless the density has a maximum there."], "values": {"mean_charges_e": {"Mg": 1.56, "Rh": -1.84, "Cd": -0.33}, "mean_basin_volumes_Å3": {"Mg": 6.0, "Rh": 27.6, "Cd": 24.0}}, "structure": {"cell": {"a": 7.265, "c": 3.174}, "sites": [["Mg", "3f", 0.4204, 0, 0], ["Rh", "2d", "1/3", "2/3", 0.5], ["Cd", "3g", 0.7637, 0, 0.5]], "relaxed_in": "r²SCAN", "starting_structure": "a calculated one from the Alexandria database"}, "ground_state": {"method": "r²SCAN", "program": "our DFT code", "energy_above_hull_meV_per_atom": 22, "magnetic_order": "none"}, "run_times": {"this_property": ["Our DFT code, r²SCAN single point with Bader charges (8 atoms, 784 k-points): 35 s on 4 vCPUs (Intel Xeon)."]}}